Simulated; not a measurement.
{"formula": "Sr6TiO8", "space_group": "Fm-3m", "property": "Seebeck coefficient against doping and temperature", "of": {"carriers": "electrons"}, "method": {"name": "Boltzmann equation at a constant relaxation time, on HSE06's bands with spin–orbit coupling", "program": "The DFT code and BoltzTraP2 26.3.1", "known_error": "In our only tests with gaps over 1 eV in r²SCAN, on three oxides and TiCoSb, whose gaps reach 2.2 eV, it fell short of all 14 measured coefficients, typically by a third. Our tests had bands that were fitted to HSE06's levels at fewer k-points."}, "notes": ["Each mass is that of one parabolic band with as many electrons and the same conductivity or Seebeck coefficient.", "While one sign of carrier conducts, the coefficient depends on how the relaxation time changes with energy, and not on its length. The second set of values has scattering in proportion to the density of states, which in doped crystals missed measurements by more, nearly always falling short, and sometimes had the wrong sign.", "Doping only moves the Fermi level in the static crystal's bands, which is crude at 10²¹ per cm³. Phonon drag and polarons are left out, and whether the crystal can be so doped or so heated isn't calculated.", "The remaining notes are on the crystal's structure and ground state.", "In a wide-gap oxide of Ti, V, Nb, Ta, Mo or W, the gap in r²SCAN is typically 0 to 15% below the measured edge of absorption, by our tests."], "values": {"net_doping_per_cm3": [1e+18, 1e+19, 1e+20, 1e+21], "seebeck_coefficient_microvolt_per_K": {"300 K": [-423, -230, -85, -76], "600 K": [-558, -364, -204, -129], "900 K": [-679, -483, -301, -166]}, "seebeck_coefficient_with_scattering_by_density_of_states_microvolt_per_K": {"300 K": [-373, -183, -23, 6], "600 K": [-462, -266, -84, 22], "900 K": [-541, -344, -153, -8]}, "conductivity_over_relaxation_time_1e18_per_ohm_m_s": {"300 K": [0.046, 0.46, 3.8, 21], "600 K": [0.035, 0.35, 3.0, 19], "900 K": [0.024, 0.24, 2.2, 16]}, "fermi_level_above_the_conduction_band_bottom_eV": {"300 K": [-0.06, 0.0, 0.12, 0.28], "600 K": [-0.19, -0.07, 0.07, 0.25], "900 K": [-0.38, -0.2, -0.02, 0.2]}, "conductivity_mass_in_electron_masses": {"300 K": [0.61, 0.62, 0.73, 1.4], "600 K": [0.8, 0.81, 0.94, 1.5], "900 K": [1.2, 1.2, 1.3, 1.7]}, "seebeck_mass_in_electron_masses": {"300 K": [0.58, 0.58, 0.64, 2.6], "600 K": [0.83, 0.85, 1.1, 2.5], "900 K": [1.4, 1.4, 1.6, 2.4]}, "highest_power_factor_over_relaxation_time_1e10_W_per_m_K2_s": {"300 K": 12, "600 K": 32, "900 K": 45}, "doping_at_that_power_factor_per_cm3": {"300 K": 1e+21, "600 K": 1e+21, "900 K": 1e+21}, "seebeck_coefficient_at_that_power_factor_microvolt_per_K": {"300 K": -76, "600 K": -129, "900 K": -166}, "with_a_coefficient_of_at_least_100_microvolt_per_K": {"highest_power_factor_over_relaxation_time_1e10_W_per_m_K2_s": {"300 K": 2.9}, "doping_at_that_power_factor_per_cm3": {"300 K": 3e+19}, "seebeck_coefficient_at_that_power_factor_microvolt_per_K": {"300 K": -140}}, "gap_of_these_bands_eV": 4.74}, "structure": {"cell": {"a": 10.024}, "sites": [["Sr", "24d", 0, 0.25, 0.25], ["Ti", "4a", 0, 0, 0], ["O", "8c", 0.25, 0.25, 0.25], ["O", "24e", 0.203, 0, 0]], "relaxed_in": "r²SCAN", "starting_structure": "a guess, made by putting other elements into a structure that a learned potential had relaxed, and scaling its cell"}, "ground_state": {"method": "r²SCAN", "program": "dft", "energy_above_hull_meV_per_atom": 74, "magnetic_order": "none"}, "notes_on_the_results": {"notes": ["HSE06's levels were calculated at every k-point. A rough fit to them, from r²SCAN's bands, served only to choose the first of those k-points.", "The bands have a gap of 4.74 eV, against a gap of 3.73 eV in r²SCAN with spin–orbit coupling.", "Within 0.3 eV of their bottom, the conduction bands have minima at Γ (one valley) and at Γ (one valley, shared by 3 bands, 0.19 eV higher).", "The sums count the calculated bands' states within 1.2 eV of the band edges, with BoltzTraP2's limit on the Fermi function's argument (fd._FD_XMAX) set to 60. For the second set, our script finds the mean squared velocity at each energy in bins of 0.005 meV, on up to eight randomly shifted k-meshes.", "BoltzTraP2 interpolated the bands from 57 k-points that symmetry leaves distinct, and misses further points near the edges by about 2 meV. As a check, the sums were repeated with those further points in the interpolation, with other random shifts. That changes the given tables of Seebeck coefficients and conductivities by 6% or less, with a coefficient's size taken as at least 86 μV/K and at most 500.", "The highest power factor is sought among the dopings of 10¹⁷ to 10²¹ per cm³ that give the coefficient the carriers' own sign, and leave the Fermi level within 0.5 eV of the gap. At 300, 600 and 900 K it is still rising at one of those limits. At 300 K its coefficient is under 100 μV/K in size, so the carriers' own conduction of heat would leave a poor thermoelectric."]}, "run_times": {"this_property": ["r²SCAN+SOC single point with band energies, 5 runs (15 atoms, 4×4×4 k-mesh): from 7 s (bands at 3 k-points) to 25 s (bands at 58 k-points) on 16 vCPUs (AMD EPYC), summing to 65 s.", "Gaussian-process model of a hybrid's correction to the bands, 5 runs: 2 to 3 s each on 4 vCPUs (AMD EPYC), summing to 11 s.", "HSE06+SOC single point with band energies, 4 runs (15 atoms, 16 k-points, light settings): from 67 s (bands at 12 k-points) to 1.7 min (bands at 18 k-points) on 16 vCPUs (AMD EPYC), summing to 5.3 min.", "HSE06+SOC single point with band energies, 2 runs (15 atoms, 16 k-points, light settings): 4.8 min (bands at 6 k-points) and 11 min (bands at 93 k-points) on 16 vCPUs (Intel Xeon).", "BoltzTraP2, band interpolation and Boltzmann transport, 2 runs (15 atoms, 17 bands): 33 s (57 irreducible k-points) and 36 s (85 irreducible k-points) on 4 vCPUs (AMD EPYC).", "BoltzTraP2, band interpolation and search for valleys (15 atoms, 17 bands, 57 irreducible k-points): 3 s on 4 vCPUs (AMD EPYC).", "Together these used 6.0 vCPU-hours."]}}